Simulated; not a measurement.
{"formula": "Sr3Nb2VO9", "space_group": "P-3m1", "property": "refractive index and optical absorption", "method": {"name": "r²SCAN+U by independent particles, moved to HSE06's gap, without excitons, local fields, phonons or spin–orbit coupling", "program": "dft", "known_error": "We have no test on magnets, and in our tests on 54 other crystals with direct gaps over 1.2 eV, it missed the refractive index measured below the gap by 3% on average."}, "notes": ["In a magnet one shift for all transitions is crude, and those within an ion's own shell, which colour many such crystals, are missing. Its magnetic order, with its orbitals, has less symmetry than the given structure, and so adds to any difference between polarisations. Domains, or warmth, would average that part out.", "HSE06 can hold up moments and open a false gap in a compound that is really a metal, as many with one d electron or a mixed valence are.", "The onsets share the error of HSE06's gap. In our tests on seven magnetic oxides of Ti or V, HSE06's gap was 0.9 to 2.2 eV wider than the measured one.", "The remaining notes are on the crystal's structure and ground state.", "In our tests on oxides, the gap in r²SCAN with a U missed measured ones by 0.5 eV on average, and was about as often too wide as too narrow.", "r²SCAN+U can choose the wrong magnetic order, or give one to a crystal that really has none."], "caution": "Some of these results are doubtful; see the notes after them.", "structure": {"cell": {"a": 5.658, "c": 6.946}, "sites": [["Sr", "1a", 0, 0, 0], ["Sr", "2d", "1/3", "2/3", 0.3351], ["Nb", "2d", "1/3", "2/3", 0.8219], ["V", "1b", 0, 0, 0.5], ["O", "3e", 0.5, 0, 0], ["O", "6i", 0.1685, 0.8315, 0.6701]], "relaxed_in": "r²SCAN+U (U = 1 eV on V)", "starting_structure": "a calculated one from the Alexandria database"}, "values": {"refractive_index_at_long_wavelengths": 2.81, "electronic_permittivity": 7.91, "refractive_index_at_589_nm": 1.4, "refractive_index_at_589_nm_by_polarisation": {"across c": 1.65, "along c": 0.87}, "birefringence_at_long_wavelengths": 0.199, "birefringence_at_589_nm": 1.694, "abbe_number": null, "onset_of_direct_absorption_at_1_per_μm_eV": 1.48, "onset_above_band_gap_eV": 0.42, "onset_of_direct_absorption_at_10_per_μm_eV": 1.59, "direct_absorption_at_589_nm_per_μm": 55, "efficiency_of_an_ideal_solar_cell_0.5_μm_thick_by_direct_absorption_percent": 20.9}, "ground_state": {"method": "r²SCAN+U", "program": "dft", "energy_above_hull_meV_per_atom": 0, "magnetic_order": "antiferromagnetic"}, "notes_on_the_results": {"notes": ["Every transition is moved up by 0.48 eV, which makes the least direct gap 1.26 eV, as in HSE06. The band gap in HSE06 is 1.05 eV, and without phonons nothing is absorbed between the two.", "The transition across r²SCAN+U's least direct gap is forbidden or nearly so: its Kane energy 2|p|²/m is under 0.01 eV. The first transition at that point whose mean Kane energy is 1 eV or more lies 0.64 eV higher.", "Some polarisation reaches 1 per μm at 1.45 eV, and at 1.63 eV all of them do, a spread of 0.18 eV. By axis, it is first reached at 1.51 eV across c and 1.46 eV along c.", "Up to 8 eV, the mean ε₂, smoothed, has peaks of 20 at 1.9 eV and 5.7 at 6.2 eV.", "Light of 589 nm lies above the direct gap, so the index there is the real part of a complex one, which we haven't tested and which can change fast with the wavelength. The mean index doesn't rise from 656 nm to 486, where it is 3.77 and 0.97, so it has no Abbe number.", "Sunlight (AM1.5G) offers 45.6 mA/cm² above the band gap of 1.05 eV, of which a film 500 nm thick on a mirror, with no reflection at its front, absorbs 30.3 by direct transitions. With only the radiative loss of a perfect absorber with that gap, a film's efficiency would be 20.9%.", "The order of its spins splits polarisations that the given structure makes alike, so the spread of the onsets is unsure, and the birefringence may owe something to that order.", "The remaining notes are on the crystal's structure and ground state.", "A non-collinear magnetic order, of which none was calculated, is likely to be lower."]}, "run_times": {"this_property": ["HSE06 single point with band energies (30 atoms, 18 k-points, bands at 10 k-points, spin-polarised): 1.8 min on 16 vCPUs (AMD EPYC).", "r²SCAN+U single point with independent-particle optics, 2 runs (30 atoms, 96 k-points, spin-polarised): 80 s (1 k-point for the optics, 98 empty bands) and 55 min (145 empty bands) on 16 vCPUs (AMD EPYC).", "Together these used 16 vCPU-hours."]}}